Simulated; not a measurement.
{"series": "CH3C(CH2)(CH3)NH2*, on the clean faces of conductors", "what_changes": "the face", "about": "These values are gathered from the members' own records, and the series may have further members that aren't given here. A pair of members is compared in the methods that have both. The methods disagree on it if two put it in opposite orders, each by more than any stated margin, and it's otherwise too close to tell if one is within that margin. Signs are counted likewise. A percentage is null where the mean size is within the margin. Agreement between methods doesn't show that they're right.", "quantities": [{"quantity": "the energy of 4 CH4(g) + NH3(g) → CH3C(CH2)(CH3)NH2* + 4.5 H2(g), in eV", "methods_and_checks": ["Plane-wave PAW DFT. rev-vdW-DF2 made the structures and vibrations, from starts that learned potentials proposed, and r²SCAN+rVV10, optB88-vdW and RPBE are single points on those structures. optB88-vdW is close kin to rev-vdW-DF2, so their agreement shows little, and RPBE has no dispersion, so it binds large fragments too weakly. A star marks what is adsorbed. Each fragment is alone in its cell on a clean face, where a film that grows is crowded and rough. Energies are electronic, with no zero-point energy unless they say so. Against 9 binding energies of H, O and small molecules on Ru, Rh and Ir, derived from measurements, the mean absolute error was 0.33 eV (29% of the mean size) in rev-vdW-DF2, 0.49 (43%) in r²SCAN+rVV10, 0.33 (29%) in optB88-vdW and 0.29 (25%) in RPBE. In rev-vdW-DF2, all of them were too strong. RPBE's error is mostly that of NH₃ and two alkanes, which it binds too weakly or not at all. In rev-vdW-DF2, 7 differences between them of over 0.2 eV (0.61 on average) were 25% off, and 100% had the right sign. So rev-vdW-DF2 missed our pass mark (0.2 eV and 25%, with differences under 50% off and 85% right in sign). Trends between faces are barely tested. No measured case had a halogen, a precursor or a large ligand, or was on Mo or a compound."], "members": [{"member": "Co(0001)", "rev-vdW-DF2": 2.11, "r²SCAN+rVV10": 2.35, "optB88-vdW": 2.12, "RPBE": 4.15}, {"member": "Cu(111)", "rev-vdW-DF2": 2.73, "r²SCAN+rVV10": 2.84, "optB88-vdW": 2.66, "RPBE": 4.54}, {"member": "Ir(111)", "rev-vdW-DF2": 1.3, "r²SCAN+rVV10": 1.37, "optB88-vdW": 1.29, "RPBE": 3.33}, {"member": "Mo(110)", "rev-vdW-DF2": 1.4, "r²SCAN+rVV10": 1.61, "optB88-vdW": 1.4, "RPBE": 3.3}, {"member": "Ni(111)", "rev-vdW-DF2": 2.06, "r²SCAN+rVV10": 2.2, "optB88-vdW": 2.05, "RPBE": 4.08}, {"member": "Pt(111)", "rev-vdW-DF2": 1.43, "r²SCAN+rVV10": 1.48, "optB88-vdW": 1.41, "RPBE": 3.45}, {"member": "Rh(111)", "rev-vdW-DF2": 1.66, "r²SCAN+rVV10": 1.78, "optB88-vdW": 1.62, "RPBE": 3.66}, {"member": "Ru(0001)", "rev-vdW-DF2": 1.47, "r²SCAN+rVV10": 1.59, "optB88-vdW": 1.52, "RPBE": 3.55}, {"member": "TiN(100)", "rev-vdW-DF2": 2.18, "r²SCAN+rVV10": 2.29, "optB88-vdW": 2.01, "RPBE": 3.92}, {"member": "β-Mo₂N(001)", "rev-vdW-DF2": 1.28, "r²SCAN+rVV10": 1.44, "optB88-vdW": 1.21, "RPBE": 3.25}], "agreement": {"margin": 0.05, "all methods but RPBE": {"on_each_member's_sign": {"agree": 10, "disagree": 0}, "on_each_pair's_order": {"agree": 37, "disagree": 2, "too_close_to_tell": 6}}, "all methods": {"on_each_member's_sign": {"agree": 10, "disagree": 0}, "on_each_pair's_order": {"agree": 35, "disagree": 4, "too_close_to_tell": 6}}, "r²SCAN+rVV10 against rev-vdW-DF2": {"on_each_member's_sign": {"agree": 10, "disagree": 0}, "on_each_pair's_order": {"agree": 38, "disagree": 1, "too_close_to_tell": 6}, "mean_difference": 0.133, "mean_absolute_difference_as_percent_of_the_mean_size": 7.5, "mean_absolute_difference_in_changes_between_members_as_percent_of_their_mean_size": 12.2}, "optB88-vdW against rev-vdW-DF2": {"on_each_member's_sign": {"agree": 10, "disagree": 0}, "on_each_pair's_order": {"agree": 39, "disagree": 1, "too_close_to_tell": 5}, "mean_difference": -0.033, "mean_absolute_difference_as_percent_of_the_mean_size": 2.6, "mean_absolute_difference_in_changes_between_members_as_percent_of_their_mean_size": 12.0}, "RPBE against rev-vdW-DF2": {"on_each_member's_sign": {"agree": 10, "disagree": 0}, "on_each_pair's_order": {"agree": 37, "disagree": 2, "too_close_to_tell": 6}, "mean_difference": 1.96, "mean_absolute_difference_as_percent_of_the_mean_size": 111.3, "mean_absolute_difference_in_changes_between_members_as_percent_of_their_mean_size": 22.1}}}]}